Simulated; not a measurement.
{"formula": "C4H5N2SCl", "space_group": "Cmcm", "property": "refractive index and optical absorption", "method": {"name": "r²SCAN+rVV10 by independent particles, moved to HSE06's gap, without excitons, local fields, phonons or spin–orbit coupling", "program": "dft", "known_error": "In our tests on three crystals of molecules or rare-gas atoms the refractive index was 6 to 9% too high, partly because their relaxed cells are denser than the measured ones."}, "notes": ["Local fields, which are strong in a molecule or a molecular ion, would lower the index most along its bonds, and can halve the birefringence.", "The onsets rest on HSE06's gap, which is too narrow in such crystals, and leave out excitons, which lower a real edge and so take back much of that error, or reverse it. In our two tests, that gap lay 0.3 and 0.4 eV above the measured edge of absorption.", "The remaining notes are on the crystal's structure and ground state.", "In a crystal of molecules, the gap in r²SCAN+rVV10 was typically 35 to 45% narrower than by G₀W₀ in our tests."], "values": {"refractive_index_at_long_wavelengths": 1.82, "electronic_permittivity": 3.32, "refractive_index_at_589_nm": 1.91, "refractive_index_at_589_nm_by_polarisation": {"along a": 1.91, "along b": 2.17, "along c": 1.58}, "birefringence_at_long_wavelengths": 0.494, "birefringence_at_589_nm": 0.589, "abbe_number": 11, "onset_of_direct_absorption_at_1_per_μm_eV": 3.06, "onset_above_band_gap_eV": 0.11, "onset_of_direct_absorption_at_10_per_μm_eV": 3.37, "direct_absorption_at_589_nm_per_μm": 0, "efficiency_of_an_ideal_solar_cell_0.5_μm_thick_by_direct_absorption_percent": 3.8}, "structure": {"cell": {"a": 8.011, "b": 12.893, "c": 6.345}, "sites": [["C", "4c", 0, 0.0625, 0.25], ["C", "4c", 0, 0.2809, 0.25], ["C", "8g", 0.1461, 0.1191, 0.25], ["H", "4c", 0, -0.0216, 0.25], ["H", "8g", 0.2306, 0.5842, 0.25], ["H", "8g", 0.2577, 0.2609, 0.25], ["N", "8g", 0.1429, 0.2224, 0.25], ["S", "4c", 0, 0.4091, 0.25], ["Cl", "4c", 0, 0.7926, 0.25]], "relaxed_in": "r²SCAN+rVV10", "starting_structure": "a measured one from the Crystallography Open Database"}, "ground_state": {"method": "r²SCAN+rVV10", "program": "dft", "energy_above_hull_meV_per_atom": 220, "magnetic_order": "none"}, "notes_on_the_results": {"notes": ["Every transition is moved up by 0.75 eV, which makes the least direct gap 2.95 eV, as in HSE06. That is also its band gap.", "The transition across r²SCAN+rVV10's least direct gap, at Γ, is forbidden or nearly so: its Kane energy 2|p|²/m is under 0.01 eV. The first transition at that point whose mean Kane energy is 1 eV or more lies 0.77 eV higher.", "The polarisations' onsets lie close together: their spread, from where one reaches 1 per μm to where all do, is 0.07 eV.", "Up to 10 eV, the mean ε₂, smoothed by 0.1 eV, has 5 peaks, of which the lowest in energy and the most prominent are 1.3 at 3.5 eV, 4.2 at 4.3 eV, 3.6 at 6.2 eV and 3.4 at 8.4 eV.", "Sunlight (AM1.5G) offers 2.2 mA/cm² above the band gap of 2.95 eV, of which a film 500 nm thick on a mirror, with no reflection at its front, absorbs 1.6. With only the radiative loss of a perfect absorber with that gap, a film's efficiency would be 3.8%."]}, "run_times": {"this_property": ["HSE06 single point with band energies (26 atoms, 36 k-points, bands at 4 k-points): 19 s on 16 vCPUs (AMD EPYC).", "r²SCAN+rVV10 single point with independent-particle optics (26 atoms, 75 k-points, 117 bands, k·p interpolation between the k-points): 19 s on 16 vCPUs (AMD EPYC).", "r²SCAN+rVV10 single point with independent-particle optics (26 atoms, 75 k-points, 1 k-point for the optics, 37 empty bands): 21 s on 16 vCPUs (AMD EPYC).", "Together these used 16 vCPU-minutes."]}}